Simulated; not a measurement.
{"fragment": "Al(C2H5)3", "formula": "AlC6H15", "covered_by": "I*, 6 in the cell, or 5.2 a nm²", "face": "Al₃Sc(111)", "about": "Part of a network of reactions for the thermal atomic layer deposition of Al3Sc on itself. The slab was cut from the crystal at rev-vdW-DF2's lattice (a = 4.094 Å), and is 7.3 Å thick, with its lowest 50% of atoms held and Al and Sc outermost. In rev-vdW-DF2 it had the lowest surface energy of 9 endings of 5 low-index faces that aren't polar, each in its smallest cell, at chemical potentials midway between those of the film's equilibria with its two neighbouring solids. In rev-vdW-DF2's tests of this slab with Cl, CO and an adatom, a finer k-mesh than the energies' moved an energy of adsorption by up to 0.03 eV (2.3%), a wider cell (where the site was the same) by 0.04 eV (2.8%), and more held layers by 0.11 eV (7.6%), where the percentages are of those energies' mean size.", "method": "Plane-wave PAW DFT in our DFT code. rev-vdW-DF2 made the structures and vibrations, from starts that learned potentials proposed, and r²SCAN+rVV10, optB88-vdW and RPBE are single points on those structures. optB88-vdW is close kin to rev-vdW-DF2, so their agreement shows little. RPBE has no dispersion, so it binds large fragments too weakly, to the slab and to each other. A star marks what is adsorbed. Energies are electronic, with no zero-point energy unless they say so. PET-MAD ran with D3 dispersion. The slab is Al48Sc16, with its lowest 32 atoms held, in a cell of 1.16 nm² by 27.5 Å, with a dipole correction. Its k-mesh is 2×2 shifted for structures and 3×3 shifted for energies, which are extrapolated from a Gaussian smearing of 0.2 eV. Each energy had a search for lower electronic states. rev-vdW-DF2's also tested for a magnet, and the other methods have spin only where it found one. In a bond or a structure the slab's atoms are marked (s) and the layer's (l), and z is from the slab's highest atom under the layer alone. Atoms count as bonded within 1.22 times the sum of their covalent radii plus 0.1 Å, and hollows of different stacking aren't told apart. Wavenumbers are with the slab held still, so by the reduced mass the stretch of a bond to one of its atoms is too low, by up to about half where that atom is much the lighter. The layer is held still too, so the stretch of a heavy atom's bond to one of its light atoms can be several times too low. The layer's copies are spectators, and whatever the equation names is added to them. Every structure has that same count, which stay whole on the slab but are arranged anew, and its energy is taken against the layer alone, as its own search arranged it, which needn't be the lowest way. What is added can squeeze the spectators into the rest of a small cell, which can cost more than on a wide face at this coverage. Only a metal atom that is added, bare or in a complex, may bond to spectators, and not if one of its ligands is their like. Any other bond to one counts as another species, and so as another step. Whether such a layer would form, or last at a process's temperature, isn't tested here.", "the_layer_alone_in_rev-vdW-DF2": {"copies_by_their_bonds": {"I to 2 Al and 1 Sc": 4, "I to 1 Al and 1 Sc": 2}}, "known_errors": ["Against 9 binding energies of H, O and small molecules on Ru, Rh and Ir, derived from measurements, the mean absolute error was 0.33 eV (29% of the mean size) in rev-vdW-DF2, 0.49 (43%) in r²SCAN+rVV10, 0.33 (29%) in optB88-vdW and 0.29 (25%) in RPBE. In rev-vdW-DF2, all of them were too strong. RPBE's error is mostly that of NH₃ and two alkanes, which it binds too weakly or not at all. In rev-vdW-DF2, 7 differences between them of over 0.2 eV (0.61 on average) were 25% off, and 100% had the right sign. So rev-vdW-DF2 missed our pass mark (0.2 eV and 25%, with differences under 50% off and 85% right in sign). Trends between faces are barely tested. No measured case had a halogen, a precursor or a large ligand, or was on Mo or a compound.", "In all 26 whole reactions that were checked against tabulated enthalpies (of metal halides, carbonyls and RuO₄), all four methods put the way from the gaseous precursor to the film too far uphill, by a mean 1.6 to 1.9 eV a molecule (47% to 57% of the mean size). Their spread doesn't show this error, and how it's shared among the steps is unknown.", "That check is of clean faces. Among spectators only two values were checked, water's binding among O on Ru and CO's barrier to burning among O on Rh (with 0.44 of a layer, against the measured 0.5), and the mean absolute error was 0.18 eV (20% of the mean size) in rev-vdW-DF2, 0.33 (37%) in r²SCAN+rVV10, 0.18 (21%) in optB88-vdW and 0.27 (30%) in RPBE. These are too few for a pass.", "A lower arrangement may exist. A fragment that is no step's reactant has seldom had such a start.", "Of 161 random states and tops on covered faces, a search twice as long from another seed found one lower by over 0.1 eV for 29 (18%), by 1.12 eV at most, and only a higher one for 25. It found one for 1 of the 2 that had none.", "In 14 random cases with no spin in the narrower cells, VASP's r²SCAN+rVV10 gave the saddles' heights over their two ends within 0.008 eV of this program's on average (1.0% of their mean size), and 0.04 eV at worst."], "search": "The learned potential PET-MAD relaxed 56 starts, and then 48 changes to the lowest. The starts brought the free molecule down onto the layer or into a hole in it, or took its poses from the clean face, so a lower form may lie behind a barrier. Another learned potential relaxed the lowest again. DFT relaxed 5 of the proposed structures.", "reaction": "Al(C2H5)3(g) → Al(C2H5)3*", "its_energy_eV": {"covered": {"rev-vdW-DF2": -0.72, "r²SCAN+rVV10": -0.75, "optB88-vdW": -0.93, "RPBE": 0.41, "range": "1.34 eV, 191% of their mean size (0.21 eV without RPBE)", "signs": "differ, but only by RPBE's"}, "clean": {"rev-vdW-DF2": -1.43, "r²SCAN+rVV10": -1.47, "optB88-vdW": -1.49, "RPBE": -0.05}}, "rise_from_the_clean_face_eV": {"rev-vdW-DF2": 0.71, "r²SCAN+rVV10": 0.72, "optB88-vdW": 0.56, "RPBE": 0.46, "range": "0.26 eV, 42% of their mean size (0.16 eV without RPBE)", "signs": "agree"}, "entrance": "PET-MAD pressed the molecule through the layer onto the slab and lifted it off in several ways, and DFT relaxed only the highest point of the lowest one or two, with the height of its centre held and springs that keep its bonds from stretching far, which can raise it. A point whose layer then moved by over 0.8 Å is passed over, so the easiest way in may be lower. It lay 3.4 Å from the slab, and at -0.27 eV against the free molecule in rev-vdW-DF2. So no clear barrier over the gas was seen, but the potential may hide one further in. The layer moved by up to 0.6 Å in that relaxation, so a point further in may lie higher.", "in_rev-vdW-DF2": {"bonded": "it lies clear of the slab; Al to a spectator's I", "bonded_on_the_clean_face": "Al to 2 Al and 1 Sc; C to 1 Sc; H to 1 Sc", "bonds_to_the_slab_Å": "none, and the nearest contact is 2.83 Å", "own_bonds_Å": {"Al1–C2": 1.99, "C2–C5": 1.53, "Al1–C9": 2.0, "C9–C12": 1.54, "Al1–C16": 1.99, "C16–C19": 1.54}, "bader_charge_e": -0.07, "bader_charges_e": {"Al1": 2.21, "C2": -0.64, "C5": 0.04, "C9": -0.63, "C12": 0.02, "C16": -0.65, "C19": 0.04}, "work_function_eV": {"the_layer_alone": 4.58, "with_it": 4.96}, "wavenumbers_cm-1": "44 47 59 64 68 73 77 86 101 113 137 162 185 206 225 255 285 313 464 545 564 589 622 655 880 891 904 911 932 933 972 982 1000 1136 1164 1175 1201 1213 1216 1355 1357 1359 1373 1393 1398 1439 1439 1442 1449 1451 1454 2848 2885 2888 2897 2906 2910 2914 2926 2928 2947 2956 2959 2971 2972 2972", "to_the_nearest_spectators_Å": ["Al1–I(l) 2.99", "H17–I(l) 3.04", "H7–I(l) 3.24"], "structure_Å": "Al1 0.00 0.00 4.81; C2 -1.24 -1.13 5.87; H3 -2.18 -0.57 6.03; H4 -0.79 -1.19 6.88; C5 -1.54 -2.54 5.35; H6 -0.62 -3.14 5.27; H7 -1.99 -2.51 4.35; H8 -2.23 -3.10 6.01; C9 1.42 -0.86 3.69; H10 1.05 -1.82 3.28; H11 1.61 -0.21 2.81; C12 2.73 -1.08 4.46; H13 2.60 -1.78 5.30; H14 3.53 -1.51 3.82; H15 3.12 -0.14 4.88; C16 0.33 1.82 5.55; H17 1.29 2.23 5.18; H18 0.49 1.64 6.63; C19 -0.78 2.88 5.38; H20 -0.55 3.81 5.92; H21 -0.94 3.14 4.33; H22 -1.75 2.51 5.77; I(l) -1.97 0.46 2.60; I(l) 1.61 2.92 2.24; I(l) -4.33 -3.31 2.26"}, "notes": ["Al(C2H5)3* is bound differently on the clean face (Al to 2 Al and 1 Sc; C to 1 Sc; H to 1 Sc), so the two faces' values are of unlike states."], "run_times": ["a search for a fragment's layers with the learned potential PET-MAD (76 atoms): 1,589 s on 16 vCPUs (AMD EPYC).", "anneals by molecular dynamics, and relaxations with a learned potential, and not DFT (70 atoms): 92 s on one shared H100.", "relaxations with a learned potential, and not DFT, 2 runs (70 to 92 atoms): 1 to 3 s each on one shared H100.", "rev-vdW-DF2 relaxation of a slab in our DFT code, 9 runs (70 to 92 atoms): 42 to 514 s each on 16 vCPUs (AMD EPYC, Intel Xeon).", "rev-vdW-DF2 single point on a slab in our DFT code, with a search for lower electronic states, 5 runs (70 to 92 atoms): 15 to 662 s each on 16 vCPUs (AMD EPYC, Intel Xeon).", "a search for a fragment's poses with the learned potential PET-MAD (86 atoms): 1,544 s on 16 vCPUs (AMD EPYC).", "a search for a fragment's poses among spectators with the learned potential PET-MAD (92 atoms): 1,231 s on 16 vCPUs (Intel Xeon).", "r²SCAN+rVV10 single point on a slab in our DFT code, with a search for lower electronic states, 3 runs (70 to 92 atoms): 100 to 225 s each on 16 vCPUs (AMD EPYC).", "optB88-vdW single point on a slab in our DFT code, with a search for lower electronic states, 3 runs (70 to 92 atoms): 34 to 129 s each on 16 vCPUs (AMD EPYC, Intel Xeon).", "RPBE single point on a slab in our DFT code, with a search for lower electronic states, 3 runs (70 to 92 atoms): 27 to 49 s each on 16 vCPUs (AMD EPYC, Intel Xeon).", "rev-vdW-DF2 force constants of an adsorbate by finite differences in our DFT code, 4 runs (92 atoms): 332 to 1,119 s each on 16 vCPUs (AMD EPYC, Intel Xeon).", "rev-vdW-DF2 relaxation with a molecule's height held in our DFT code, with the learned potential PET-MAD choosing the steps, 2 runs (92 atoms): 71 to 177 s each on 16 vCPUs (AMD EPYC, Intel Xeon)."]}